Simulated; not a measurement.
{"formula": "Ca2Ru2Si2B", "space_group": "C2/m", "property": "plasma frequency and Fermi velocity", "method": {"name": "r²SCAN", "program": "The DFT code and BoltzTraP2 26.3.1", "known_error": "In our tests on 28 metals, its plasma frequencies missed the measured ones by 13% in the median and were mostly too high, most of all in the magnets Fe and FeSn, at 1.7 and 2.6 times the measured."}, "notes": ["BoltzTraP2 interpolated the bands from 1224 irreducible k-points. The sums over the Fermi surface are at 300 K, without spin–orbit coupling. The plasma frequency is Drude's, unscreened. All electrons are taken to have one mean free path λ, which isn't calculated. Correlations that make electrons heavier are left out."], "values": {"plasma_frequency_eV": 3.13, "rms_fermi_velocity_1e5_m_per_s": 4.62, "resistivity_times_mean_free_path_1e-16_ohm_m2": 23.9, "lowest_plasma_frequency_eV": 2.31, "highest_plasma_frequency_eV": 3.54, "resistivity_times_mean_free_path_along_best_axis_1e-16_ohm_m2": 18.9, "resistivity_times_mean_free_path_along_worst_axis_1e-16_ohm_m2": 41.1}, "structure": {"cell": {"a": 10.861, "b": 4.197, "c": 7.192, "beta": 130.59}, "sites": [["Ca", "4i", 0.4303, 0, 0.1681], ["Ru", "4i", 0.2115, 0, 0.3237], ["Si", "4i", 0.159, 0, 0.5981], ["B", "2a", 0, 0, 0]], "relaxed_in": "r²SCAN", "starting_structure": "a calculated one from the Alexandria database"}, "ground_state": {"method": "r²SCAN", "program": "dft", "energy_above_hull_meV_per_atom": 31, "magnetic_order": "none"}, "notes_on_the_results": {"notes": ["The plasma frequency is 3.54 eV at 7° from the normal to the bc plane, 3.39 along b and 2.31 at 7° from c, with a root mean square of 3.13. On their own k-mesh, these sums have 0.31 states per eV and atom at the Fermi level.", "The resistivity times λ is 18.9 × 10⁻¹⁶ Ω m² at 9° from the normal to the bc plane, 20.7 along b and 41.1 at 9° from c, with a harmonic mean of 23.9."]}, "run_times": {"this_property": ["r²SCAN single point with band energies, 5 runs (7 atoms, 360 k-points): from 9 s (bands at 163 k-points) to 17 s (bands at 320 k-points) on 16 vCPUs (AMD EPYC), summing to 60 s.", "BoltzTraP2, band interpolation and Boltzmann transport, 3 runs (7 atoms, 3 bands): from 3 s (163 irreducible k-points) to 6 s (1,224 irreducible k-points) on 4 vCPUs (Intel Xeon), summing to 13 s.", "Together these used 17 vCPU-minutes."]}}